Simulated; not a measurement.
{"reaction": "ScCl2(NiPr2) → ScCl2 + NiPr2", "what": "Loss of NiPr2 from dichloro(diisopropylamido)scandium as a radical, in the gas", "ligands": {"NiPr2": "diisopropylamido"}, "about": "Each species is calculated as one uncharged molecule in vacuum, in its lowest form found, whatever its form in a real solid, liquid or vapour. Molecules are chosen to fill series, and some have never been made.", "series": ["Loss of NiPr2 from MCl2(NiPr2) as a radical, in the gas", "Loss of X from ScCl2X as a radical, in the gas", "Loss of NiPr2 from Sc(NiPr2)Z2 as a radical, in the gas"], "method": {"program": "The DFT code, in Gaussian basis sets, with all electrons and scalar relativity (X2C).", "structures": "Shapes, conformers and spins were searched with the learned potential OrbMol-v2. The lowest few of each spin were then relaxed in PBE0-D3(BJ), which also gave the harmonic vibrations. That used x2c-TZVPPall on C and H, and the energies' basis on other atoms.", "energies": "Single points on those structures, each with a search for lower electronic states, in x2c-TZVPPall (quadruple zeta from K on) with added diffuse functions, and with no counterpoise correction. Open shells are unrestricted, and so is a singlet where that lowers it. Each species has the spin that is lowest in ωB97M-V, which is the main method. ωB97M(2) is a double hybrid. Its second-order term can fail badly for a partly filled d shell, above all in the first row.", "CCSD(T)": "On restricted Hartree–Fock orbitals, in x2c-TZVPPall, plus MP2's change on going to x2c-QZVPPall with added diffuse functions. Hf to Hg instead have cc-pwCVTZ-PP and cc-pwCVQZ-PP, with core potentials. The valence is correlated, with any shells just under it, and the rest is frozen. It isn't extrapolated to a complete basis.", "thermal_terms": "An ideal gas at 1 bar, of rigid rotors with PBE0-D3(BJ)'s unscaled harmonic vibrations. The entropy of modes under about 100 cm⁻¹ is damped by Grimme's formula. Only one conformer counts, so entropies and free energies of floppy molecules are rough. All the methods share these terms, and the spin–orbit shift.", "charges_and_bond_orders": "Intrinsic charges and spin populations come from the DFT code's own form of intrinsic atomic orbitals, and bond orders are Wiberg–Mayer indices in similar orbitals.", "spin_orbit_coupling": "Only degenerate radicals' first-order lowering is counted, from their PBE0 orbitals, or for a free atom from the DFT code's built-in PBE atom."}, "check_against_measurements": "This reaction counts as unchecked, as the check had too few cases like it. On 30 measured transition metals' bond enthalpies (nearly all to F, Cl or methyl, and none of them to Zr or Hf), ωB97M-V is off by a mean of 18 kJ/mol (4.8%), and passes the marks that were set beforehand.", "check_of_the_search": "Of 139 random reactions that were searched again, with 2.5 times the effort and other random starts, 0 of 263 species and 2 of 32 saddles came out over 4 kJ/mol lower. The largest fall in a barrier was 41 kJ/mol (13%). The reaction enthalpies moved by a mean of 0.1 kJ/mol (0.04%). That leaves out 1 whose repeat hadn't ended.", "doubts": ["Some of these results are doubtful; see the notes after them."], "products_less_reactants": {"enthalpy_at_298_K_kJ_per_mol": {"ωB97M-V": 376.1, "PBE0-D3(BJ)": 373.7, "r²SCAN-D4": 367.1, "ωB97M(2)": 390.8, "CCSD(T)": 405.8}, "agreement": "The 5 values agree on its sign. They span 39 kJ/mol, or 10% of ωB97M-V's.", "its_parts_kJ_per_mol": {"ωB97M-V electronic energy": 382.9, "spin–orbit shift": 0.0, "PBE0-D3(BJ) zero-point energy": -6.6, "heating to 298 K": -0.3}, "PBE0-D3(BJ)_entropy_at_298_K_J_per_mol_K": 183, "ωB97M-V_Gibbs_energy_at_1_bar_kJ_per_mol": {"298 K": 322, "500 K": 282, "700 K": 243}, "D3(BJ)_dispersion's_part_of_PBE0's_value_kJ_per_mol": 23.3}, "the_broken_bond_in_PBE0-D3(BJ)": {"ligand": "NiPr2", "distances_Å": {"Sc–N": 1.945}, "bond_order": 0.95, "relaxed_force_constant_N_per_m": 291, "ligand's_intrinsic_charge_e": -0.26, "ligand's_Bader_charge_e": -0.51, "electronic_energy_to_part_the_unrelaxed_fragments_kJ_per_mol": 400, "their_relaxation_afterwards_kJ_per_mol": {"the rest": -3, "the ligand": -17}}, "ceilings_on_the_rate": {"method": "A rough ceiling, as no path was searched: the equilibrium constant, times the rate at which the two products would rejoin if every collision of hard spheres 5 Å across did so, and at most kT/h. A barrier to rejoining, a change of spin or the need to line up makes the real rate lower, perhaps by powers of ten. It's the forward rate alone, in the high-pressure limit, so a small molecule at a reactor's pressure can be far slower, and a surface far faster. The rates aren't checked against measurements, and an error of 10 kJ/mol changes one 8-fold at 300 °C. The methods share their entropies, whose error can be tenfold too, and isn't in the spread.", "200 °C": {"log10_of_the_rate_per_s": {"ωB97M-V": -22.0, "PBE0-D3(BJ)": -21.7, "r²SCAN-D4": -21.0, "ωB97M(2)": -23.6, "CCSD(T)": -25.3}, "spread_across_methods_in_powers_of_ten": 4.3, "in_ωB97M-V": {"set_by": "the products' parting", "ΔH_kJ_per_mol": 374, "log10_of_the_prefactor_of_exp(−ΔH/RT)_per_s": 19.3}}, "300 °C": {"log10_of_the_rate_per_s": {"ωB97M-V": -14.7, "PBE0-D3(BJ)": -14.5, "r²SCAN-D4": -13.9, "ωB97M(2)": -16.1, "CCSD(T)": -17.4}, "spread_across_methods_in_powers_of_ten": 3.5, "in_ωB97M-V": {"set_by": "the products' parting", "ΔH_kJ_per_mol": 373, "log10_of_the_prefactor_of_exp(−ΔH/RT)_per_s": 19.3}}, "400 °C": {"log10_of_the_rate_per_s": {"ωB97M-V": -9.6, "PBE0-D3(BJ)": -9.4, "r²SCAN-D4": -8.9, "ωB97M(2)": -10.7, "CCSD(T)": -11.9}, "spread_across_methods_in_powers_of_ten": 3.0, "in_ωB97M-V": {"set_by": "the products' parting", "ΔH_kJ_per_mol": 371, "log10_of_the_prefactor_of_exp(−ΔH/RT)_per_s": 19.2}}}, "species": [{"species": "ScCl2(NiPr2)", "name": "dichloro(diisopropylamido)scandium", "formula": "C6H14Cl2NSc", "spin": "singlet", "starts_relaxed": {"by the learned potential": 32, "by DFT, until clearly higher": 1}, "in_PBE0-D3(BJ)": {"bonds_to_the_centre": [{"ligand": "Cl", "count": 2, "distances_Å": {"Sc–Cl": 2.321}, "bond_order": 0.8, "relaxed_force_constant_N_per_m": 184, "ligand's_intrinsic_charge_e": -0.52}, {"ligand": "NiPr2", "count": 1, "distances_Å": {"Sc–N": 1.945}, "bond_order": 0.95, "relaxed_force_constant_N_per_m": 291, "ligand's_intrinsic_charge_e": -0.26}], "angles_degrees": {"Cl–Sc–Cl": [125], "Cl–Sc–N": [117]}, "centre's_charge_e": {"intrinsic": 1.29, "Bader": 1.98}, "dipole_moment_D": 4.59, "highest_filled_level_eV": -6.57, "orbital_gap_eV": 4.94, "zero_point_energy_kJ_per_mol": 514.4, "entropy_at_298_K_J_per_mol_K": 507, "strongest_harmonic_infrared_bands_[cm⁻¹,km/mol]": [[451, 154], [1222, 83], [1241, 110], [2977, 77], [3125, 78]], "atoms_Å": "Sc 0.000 0.000 0.000; Cl 0.302 1.918 1.271; Cl 0.133 -0.107 -2.315; C 1.639 -1.854 0.932; C 0.303 -2.480 1.335; C 0.157 -3.866 0.725; N -0.725 -1.556 0.915; C -2.115 -1.821 1.194; C -2.907 -0.677 0.577; C -2.408 -1.950 2.682; H 1.720 -1.758 -0.165; H 2.489 -2.469 1.225; H 1.801 -0.881 1.425; H 0.310 -2.579 2.430; H -0.786 -4.327 1.021; H 0.965 -4.523 1.053; H 0.175 -3.804 -0.366; H -2.430 -2.752 0.699; H -2.637 0.274 1.055; H -3.982 -0.802 0.711; H -2.726 -0.613 -0.503; H -2.119 -1.034 3.203; H -1.860 -2.782 3.128; H -3.472 -2.126 2.851"}}, {"species": "ScCl2", "name": "scandium dichloride", "formula": "Cl2Sc", "spin": "doublet", "⟨S²⟩_in_ωB97M-V": 0.751, "starts_relaxed": {"by the learned potential": 8, "by DFT, until clearly higher": 3}, "in_PBE0-D3(BJ)": {"bonds_to_the_centre": [{"ligand": "Cl", "count": 2, "distances_Å": {"Sc–Cl": 2.284}, "bond_order": 0.89, "relaxed_force_constant_N_per_m": 189, "ligand's_intrinsic_charge_e": -0.49}], "angles_degrees": {"Cl–Sc–Cl": [135]}, "centre's_charge_e": {"intrinsic": 0.98, "Bader": 1.46}, "centre's_intrinsic_spin_population": 1.03, "dipole_moment_D": 3.52, "highest_filled_level_eV": -5.46, "orbital_gap_eV": 2.85, "zero_point_energy_kJ_per_mol": 5.2, "entropy_at_298_K_J_per_mol_K": 300, "strongest_harmonic_infrared_bands_[cm⁻¹,km/mol]": [[350, 75], [462, 177]], "atoms_Å": "Sc 0.000 0.000 0.000; Cl 2.242 -0.283 -0.335; Cl -1.872 -0.150 -1.300"}}, {"species": "NiPr2", "name": "diisopropylaminyl radical", "formula": "C6H14N", "smiles": "CC(C)[N]C(C)C", "spin": "doublet", "⟨S²⟩_in_ωB97M-V": 0.754}], "notes_on_the_results": {"doubts": ["ωB97M-V's reaction energy is 30 kJ/mol below CCSD(T)'s 413 (both electronic), so the main value is unsure."]}, "run_times": ["search over shapes, conformers and spins, with the learned potential OrbMol-v2, 3 runs (3 to 24 atoms): 13 to 200 s each on 4 vCPUs (AMD EPYC).", "PBE0-D3(BJ) relaxations and vibrations, in the DFT code (24 atoms): 151 s on 16 vCPUs (AMD EPYC).", "single points in four functionals, with PBE0's charges and bond orders, in the DFT code (24 atoms): 133 s on 16 vCPUs (AMD EPYC).", "PBE0-D3(BJ) relaxations and vibrations, in the DFT code (3 atoms): 293 s on 4 vCPUs (AMD EPYC).", "single points in four functionals, with PBE0's charges and bond orders, in the DFT code (3 atoms): 111 s on 4 vCPUs (AMD EPYC).", "PBE0-D3(BJ) relaxations and vibrations, in the DFT code (21 atoms): 71 s on 8 vCPUs (AMD EPYC).", "single points in four functionals, with PBE0's charges and bond orders, in the DFT code (21 atoms): 65 s on 8 vCPUs (AMD EPYC).", "CCSD(T) in a triple-zeta basis, and MP2 in a quadruple-zeta one, in the DFT code (24 atoms): 33 s on one H200.", "CCSD(T) in a triple-zeta basis, and MP2 in a quadruple-zeta one, in the DFT code (3 atoms): 61 s on 4 vCPUs (AMD EPYC).", "CCSD(T) in a triple-zeta basis, and MP2 in a quadruple-zeta one, in the DFT code, in which at least one calculation stopped for want of memory (21 atoms): 104 s on 16 vCPUs (AMD EPYC).", "CCSD(T) in a triple-zeta basis, and MP2 in a quadruple-zeta one, in the DFT code (21 atoms): 586 s on 32 vCPUs (AMD EPYC).", "PBE0-D3(BJ) single points of the two unrelaxed fragments, in the DFT code (3 atoms): 15 s on 8 vCPUs (AMD EPYC)."]}